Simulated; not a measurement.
{"formula": "CaTaO2N", "space_group": "Pmc2_1", "property": "piezoelectric response", "method": {"name": "r²SCAN, from the Berry phases and stresses of strained cells, the Born charges and the vibrations at Γ, at 0 K", "program": "dft", "known_error": "In our tests of r²SCAN on three crystals like wurtzite, d₃₃ was 2 to 20% from the measured one, and a soft crystal's coefficients, or those whose electrons' and atoms' parts largely cancel, can be much further off."}, "notes": ["The coefficients are the independent ones of one domain, in Voigt's notation, with x along a and y in the plane of a and b. e is for a held strain, and d for a free crystal. Both change sign in the inverted crystal.", "The values leave out spin–orbit coupling.", "The remaining notes are on the crystal's structure and ground state.", "The gap in r²SCAN is typically 20 to 30% too narrow, by our tests."], "caution": "The crystal's structure or ground state is in some doubt; see the notes after the results.", "values": {"largest_longitudinal_e_C_per_m2": 5.67, "largest_longitudinal_d_pC_per_N": 20.3, "largest_shear_d_pC_per_N": 28.3, "size_of_hydrostatic_d_pC_per_N": 22.6, "largest_longitudinal_g_mV_m_per_N": 29.8, "largest_thickness_coupling_k2_percent": 14.3, "largest_shear_thickness_coupling_k2_percent": 14.3, "largest_clamped_film_e31f_C_per_m2": 2.58, "largest_harvesting_figure_GPa": 7.8, "e_C_per_m2": {"e15": 0.86, "e24": 2.35, "e31": 0.51, "e32": 4.27, "e33": 5.65}, "d_pC_per_N": {"d15": 7.4, "d24": 28.3, "d31": -5.7, "d32": 10.7, "d33": 17.5}, "elastic_constants_GPa": {"C11": 380, "C12": 97.6, "C13": 92.8, "C22": 304, "C23": 89.2, "C33": 298, "C44": 82.8, "C55": 116, "C66": 104}}, "structure": {"cell": {"a": 7.788, "b": 5.559, "c": 5.667}, "sites": [["Ca", "2a", 0, 0.2352, 0], ["Ca", "2b", 0.5, 0.2565, 0.0825], ["Ta", "4c", 0.2543, 0.2645, 0.5469], ["O", "2a", 0, 0.329, 0.5475], ["O", "2b", 0.5, 0.1531, 0.5026], ["O", "4c", 0.2034, 0.0378, 0.2348], ["N", "4c", 0.2953, 0.4643, 0.8154]], "relaxed_in": "r²SCAN", "starting_structure": "a calculated one from the Materials Project"}, "ground_state": {"method": "r²SCAN", "program": "dft", "energy_above_hull_meV_per_atom": 1, "magnetic_order": "none"}, "notes_on_the_results": {"notes": ["The longitudinal e is largest in size along (x, y, z) = (0.00, 0.31, 0.95), at +5.67 C/m². Of that, −0.06 comes from the electrons with the atoms held, and +5.73 from the atoms' shifts.", "A plate's most nearly longitudinal thickness vibration has a coupling k² of up to 14.3%, with the plate's normal along (x, y, z) = (0.00, 0.62, 0.78). Along it, the static permittivity with the cell held is 71.7, and the stiffness against stretching is 278 GPa. A shear thickness vibration's k² is up to 14.3%, with the normal along b. Its motion is along (x, y, z) = (0.00, 0.00, 1.00), with an e of 2.35 C/m² in size and a stiffness at zero field of 82.8 GPa. The static permittivity along that normal is 45.1.", "In a film that its substrate holds in the plane, the transverse coefficient e₃₁,f, which is the charge on its faces for a stretch in the plane, is up to 2.58 C/m² in size, with the film's normal along c. With that normal, e₃₁,f is +2.58 C/m² for a stretch along (x, y, z) = (0.00, 1.00, 0.00), against −1.25 for one across that. Of the +2.58, +0.10 comes from the electrons with the atoms held, and +2.48 from the atoms' shifts, to which the vibration at 180 cm⁻¹ (38% Ca, 23% O, 23% Ta and 16% N, by kinetic energy) gives +1.83. The harvesting figure e₃₁,f²/ε is up to 7.8 GPa, with the normal along (x, y, z) = (0.48, 0.00, 0.88), where e₃₁,f is 2.49 C/m² in size and the film's relative permittivity is 90.0.", "In size, the largest longitudinal d is 20.3 pC/N, along (x, y, z) = (0.00, 0.63, 0.78). The largest voltage coefficient g of a plate with electrodes on its faces, which is d over the free crystal's permittivity, both along its normal, is 29.8 mV m/N, along (x, y, z) = (0.00, 0.80, 0.59). The largest shear coefficient of any cut is 28.3 pC/N in size, with the field along b, and the shear in a plane that contains the field. The hydrostatic coefficient, which is the polarisation that an equal pressure on all sides gives, is 22.6 pC/N in size. For a field along the polar axis, in whichever sense gives the larger result, the least of the three principal strain coefficients is −5.7 pC/N.", "The remaining notes are on the crystal's structure and ground state.", "Learned potentials relaxed some other structures of this formula and put them higher, and DFT didn't calculate them, so one may still be lower."]}, "run_times": {"this_property": ["r²SCAN DFPT Γ-point phonons, permittivity and Born charges with their ground state (20 atoms, 72 k-points, further k-points of its own for the field's response): 88 s on 16 vCPUs (Intel Xeon).", "r²SCAN single point with Berry-phase polarisation, 7 runs (20 atoms, 100 k-points): 26 to 45 s each on 4 vCPUs, summing to 3.9 min.", "Together these used 39 vCPU-minutes."]}}